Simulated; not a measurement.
{"formula": "YZrCu", "space_group": "C2/m", "property": "Bader charges", "method": {"name": "r²SCAN, with Bader's analysis of the density", "program": "our DFT code", "known_error": "In our tests on over 100 crystals, our DFT code's and VASP's mean charges of an element differed by 0.01 e in the median, and by about 0.3 e at most, in perchlorates, where our DFT code's match a calculation with all the electrons."}, "notes": ["A Bader charge is not an oxidation state: in a salt it's usually smaller, and in an alloy it also counts how the atoms share the space.", "Our own script averages the atoms' charges, and gives any maximum of the density on a bond between two like atoms of a non-metal or metalloid to those atoms.", "Electrons between the atoms, as in an electride, count as an atom's unless the density has a maximum there."], "values": {"mean_charges_e": {"Y": 1.4, "Zr": 0.13, "Cu": -1.53}, "mean_basin_volumes_Å3": {"Y": 17.5, "Zr": 24.4, "Cu": 23.8}}, "structure": {"cell": {"a": 10.654, "b": 3.437, "c": 8.427, "beta": 121.57}, "sites": [["Y", "4i", 0.071, 0, 0.3391], ["Zr", "4i", 0.3414, 0, 0.9443], ["Cu", "4i", 0.357, 0, 0.3362]], "relaxed_in": "r²SCAN", "starting_structure": "a calculated one from the Alexandria database"}, "ground_state": {"method": "r²SCAN", "program": "our DFT code", "energy_above_hull_meV_per_atom": 72, "magnetic_order": "none"}, "run_times": {"this_property": ["Our DFT code, r²SCAN single point with Bader charges (6 atoms, 756 k-points): 57 s on 4 vCPUs (Intel Xeon)."]}}